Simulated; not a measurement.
{"formula": "GdPS", "space_group": "Pnma", "property": "surface energy and band edges", "of": {"face": "(1 0 1)", "termination": "Gd, with Gd at 0.15 Å and S at 0.26 Å beneath it as cut"}, "method": {"name": "r²SCAN on a slab, with HSE06 for the band edges that are marked so", "program": "dft", "known_error": "Magnets with a gap are untested, and on ten faces of other crystals ionisation energies were on average 0.8 eV too low in r²SCAN and 0.4 eV off in HSE06, and up to 1.7 and 1.1 too low."}, "notes": ["Those differ slightly, which adds to the error of any difference between the runs, and can by itself fail a check.", "The slab was started in the crystal's magnetic order, and no other was tried at the face.", "The band edges are the crystal's own, and leave out the face's states in the gap.", "The moments are sizes, for each element's outermost atoms, however deep those lie. Each is within a sphere whose radius is about 0.4 of its atom's shortest bond, so a change in that bond at the face changes the value by that alone.", "The cut breaks 8.4 Gd–P (3.13 to 3.16 Å) and 8.4 Gd–S (2.77 to 2.86 Å) bonds per nm², for the two new faces together.", "The slab's atoms weren't shaken in DFT, so any distortion that orders the orbitals at the face may have been missed. In our tests with a U on six faces whose ions have a choice of orbitals, shaking lowered two surface energies, by 12 and 23%.", "The slab is bare and stoichiometric. A learned potential (PET-OMat, with Tb for Gd) chose its cut and starting positions, from which r²SCAN relaxed it, with its middle held. A reconstruction may have been missed.", "The remaining notes are on the crystal's structure and ground state.", "r²SCAN can choose the wrong magnetic order, or give one to a crystal that really has none."], "caution": "The crystal's structure or ground state is in some doubt; see the notes after the results.", "values": {"surface_energy_J_per_m2": 0.69, "ionisation_energy_eV": 4.06, "electron_affinity_eV": 3.44, "ionisation_energy_hse06_eV": 4.25, "electron_affinity_hse06_eV": 3.3, "gap_at_face_eV": 0.48, "filled_surface_states_above_valence_top_eV": 0.15, "tensile_surface_stress_averaged_over_directions_N_per_m": 0.8, "outer_atoms_move_out_from_slab_middle_A": {"Gd": -0.33}, "moment_within_spheres_of_topmost_atoms_μB": {"Gd": 6.96}, "their_moment_within_spheres_in_the_crystal_μB": {"Gd": 6.99}}, "structure": {"cell": {"a": 5.442, "b": 5.391, "c": 16.828}, "sites": [["Gd", "4c", 0.0133, 0.25, 0.1475], ["Gd", "4c", 0.4852, 0.25, 0.8621], ["P", "8d", 0.2011, 0.5408, 0.9971], ["S", "4c", 0.0096, 0.25, 0.317], ["S", "4c", 0.4865, 0.25, 0.6889]], "relaxed_in": "r²SCAN", "starting_structure": "a measured one from the Crystallography Open Database", "slab": {"atoms": 144, "thickness_A": 15.5, "surface_cell": {"a": 10.78, "b": 18.49, "gamma": 107.0}}}, "ground_state": {"method": "r²SCAN", "program": "dft", "energy_above_hull_meV_per_atom": 0, "magnetic_order": "antiferromagnetic"}, "notes_on_the_results": {"notes": ["The remaining notes are on the crystal's structure and ground state.", "Learned potentials relaxed some other structures of this formula and put them higher, and DFT didn't calculate them, so one may still be lower.", "At its size, the gap in r²SCAN is typically 20 to 40% too narrow, by our tests, and can be under half the real one."]}, "run_times": {"this_property": ["The learned potential PET-OMat, first guess at the structure, which DFT may not use (48 atoms): 10 s on 4 vCPUs (Intel Xeon).", "The learned potential PET-OMat, screening and relaxations of candidate slabs, 4 runs: from 84 s (at most 96 atoms, 1 face) to 3.6 min (at most 200 atoms, 6 faces) on 16 vCPUs, summing to 9.4 min.", "r²SCAN relaxation in a fixed cell, 5 runs (spin-polarised, cell with vacuum): from 61 s (48 atoms, 9 k-points, 5 steps) to 6.4 min (144 atoms, 6 k-points, 5 steps) on 16 vCPUs, summing to 16 min.", "r²SCAN relaxation in a fixed cell, 2 runs (144 atoms, spin-polarised, cell with vacuum, 6 steps): 3.7 min (6 k-points) and 9.3 min (12 k-points) on 32 vCPUs (AMD EPYC).", "r²SCAN single point, 12 runs (spin-polarised): from 31 s (48 atoms, 9 k-points, cell with vacuum) to 5.1 min (48 atoms, 288 k-points) on 16 vCPUs, summing to 24 min.", "r²SCAN single point (144 atoms, 24 k-points, spin-polarised, cell with vacuum): 12 min on 32 vCPUs (AMD EPYC).", "r²SCAN single point with band energies, 4 runs (spin-polarised): from 14 s (48 atoms, 8 k-points, bands at 1 k-point) to 12 min (144 atoms, 6 k-points, bands at 10 k-points, cell with vacuum) on 16 vCPUs, summing to 21 min.", "r²SCAN single point with band energies (144 atoms, 24 k-points, bands at 14 k-points, spin-polarised, cell with vacuum): 36 min on 32 vCPUs (Intel Xeon).", "HSE06 single point with band energies (48 atoms, 9 k-points, bands at 3 k-points, spin-polarised): 2.1 min on 32 vCPUs (AMD EPYC).", "PBEsol+U single point, 2 runs (48 atoms, 4 k-points, spin-polarised): 30 to 32 s each on 4 vCPUs (AMD EPYC).", "PBEsol+U search for the lowest filling of the orbitals (48 atoms, 4 k-points, spin-polarised, light settings): 2.5 min on 4 vCPUs (AMD EPYC).", "HSE06 single point with band energies (48 atoms, 9 k-points, bands at 3 k-points, spin-polarised): 30 min on 32 vCPUs (AMD EPYC).", "HSE06 single point, 2 runs (spin-polarised, cell with vacuum): 6.0 min (48 atoms, 9 k-points) and 11 min (96 atoms, 2 k-points) on 16 vCPUs (AMD EPYC).", "HSE06 single point (96 atoms, 4 k-points, spin-polarised, cell with vacuum): 15 min on 32 vCPUs (Intel Xeon).", "Together these used 81 vCPU-hours.", "These runs were for 3 cuts of its faces together."]}}